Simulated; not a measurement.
{"formula": "Ti6FeGe2", "space_group": "P-62m", "property": "a calculation that gave no result", "of": {"calculation": "magnetocrystalline anisotropy", "settings": {"functional": "r2SCAN", "self-consistent": false}}, "method": {"name": "magnetocrystalline anisotropy, for the crystal as relaxed in r²SCAN", "program": "dft"}, "notes": ["The remaining notes are on the crystal's structure and ground state.", "r²SCAN puts the magnetic metals Cr, Fe and Co too low in energy beside many of their compounds, so one that has been made can seem unstable, most of all where that element is among its competing phases."], "caution": "The crystal's structure or ground state is in some doubt; see the notes after the results.", "structure": {"cell": {"a": 7.203, "c": 3.13}, "sites": [["Ti", "3f", 0.4001, 0, 0], ["Ti", "3g", 0.7497, 0, 0.5], ["Fe", "1a", 0, 0, 0], ["Ge", "2d", "1/3", "2/3", 0.5]], "relaxed_in": "r²SCAN", "starting_structure": "a guess, made by putting other elements into a known structure and scaling its cell"}, "ground_state": {"method": "r²SCAN", "program": "dft", "energy_above_hull_meV_per_atom": 47, "magnetic_order": "antiferromagnetic"}, "notes_on_the_results": {"notes": ["The anisotropy is not settled, since the spins' response to spin–orbit coupling could not be solved.", "The remaining notes are on the crystal's structure and ground state.", "DFT often gives a metal weak moments that the real one lacks, so this one's may not be real."]}, "run_times": {"this_calculation": ["r²SCAN single point with force-theorem magnetic anisotropy, stopped by an error (18 atoms, 135 k-points, spin-polarised): 4.0 min on 16 vCPUs (Intel Xeon)."]}}